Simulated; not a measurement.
{"formula": "SrAuZn2In", "space_group": "Imm2", "property": "orbital make-up of the electronic states", "method": {"name": "r²SCAN, with Löwdin's projections of the states", "program": "our DFT code", "known_error": "In our tests on 61 crystals, our DFT code and VASP agreed within 0.05 eV on a centre and 1 point on a share nine times in ten, but another choice of orbitals often changes a share by 10 to 60% of itself, and typically moves a centre by 0.1 eV, or by 0.3 for an early metal's d and 0.7 for a metal's p."}, "notes": ["Our DFT code projects the states on free atoms' orbitals, made orthogonal by Löwdin's method, and our own script averages over energy, so counts and shares are approximate.", "A shell's centre is the mean energy of the middle 80% of its filled states, over all its element's atoms, and its marks are the means around their 10% and 90% points. Its count includes its share of the bonds, so a formally empty shell has one too.", "In our tests against measurement (in arXiv:1505.05245 and arXiv:2007.11150), r²SCAN put the d states of Zn and Cd 1.6 to 3.2 eV too high.", "Energies are from the Fermi level, and states are counted down to −12 eV, or −17 for Zn 3d, In 5s and In 5p. A shell may have gaps between its marks, so its centre is a mean and needn't be a level. Weight in a distant band can pull a mark far out, and the centre too.", "Densities of states are of both spins, and are converged to about 5%, except beside narrow peaks and in dips. Those at the Fermi level are averaged over about 0.1 eV, so beside a steep edge they take in its tail.", "The rest of the states lies in shells that aren't named, such as most elements' outer s, or in no orbital, as between the atoms. Most metals' empty p shells aren't projected on, so their neighbours' counts and shares take in part of that weight.", "The empty d shell of Sr is projected on for the shares, and not for the counts.", "The d shell of Sr is wide enough to take in part of the neighbours' states, so its weight at the Fermi level can be too high.", "These states are calculated without spin–orbit coupling, which would split Au 5d and In 5p."], "structure": {"cell": {"a": 4.403, "b": 4.393, "c": 11.567}, "sites": [["Sr", "2a", 0, 0, 0], ["Au", "2a", 0, 0, 0.3937], ["Zn", "2a", 0, 0, 0.6157], ["Zn", "2b", 0, 0.5, 0.2494], ["In", "2b", 0, 0.5, 0.7488]], "relaxed_in": "r²SCAN", "starting_structure": "a calculated one from the Alexandria database"}, "values": {"filled_shells": {"Au 5d": {"electrons_per_atom": 9.7, "centre_eV": -4.8, "lower_mark_eV": -5.7, "upper_mark_eV": -4.0}, "Zn 3d": {"electrons_per_atom": 10.0, "centre_eV": -7.41, "lower_mark_eV": -7.7, "upper_mark_eV": -7.0}, "In 5s": {"electrons_per_atom": 1.6, "centre_eV": -5.57, "lower_mark_eV": -8.4, "upper_mark_eV": -1.7}, "In 5p": {"electrons_per_atom": 3.1, "centre_eV": -2.66, "lower_mark_eV": -6.5, "upper_mark_eV": -0.3}}, "states_at_the_fermi_level_per_eV_per_atom": 0.49, "mean_states_per_eV_per_atom_in_ranges_from_the_fermi_level": {"−1.5 to 0 eV": 0.41, "−0.3 to 0 eV": 0.55, "0 to 0.3 eV": 0.44, "0 to 1.5 eV": 0.37}, "shares_at_the_fermi_level_percent": {"Sr 4d": 30, "In 5p": 30, "Au 5d": 4, "In 5s": 2, "Zn 3d": 1, "the rest": 34}, "states_at_the_fermi_level_per_eV_per_atom_of_its_element": {"Sr 4d": 0.73, "Au 5d": 0.087, "Zn 3d": 0.009, "In 5s": 0.052, "In 5p": 0.72}}, "ground_state": {"method": "r²SCAN", "program": "our DFT code", "energy_above_hull_meV_per_atom": 46, "magnetic_order": "none"}, "notes_on_the_results": {"notes": ["Within 1.5 eV of the Fermi level the density of states, per eV and atom and averaged over about 0.1 eV, is highest (0.55) at −0.20 eV. It stays above half of that from −1.93 to +1.48 eV, which reaches beyond those 1.5 eV. Within 1.5 eV of the Fermi level it is lowest (0.27) at the upper end of that range."]}, "run_times": {"this_property": ["Our DFT code, r²SCAN single point with density of states, 2 runs (5 atoms, 9×9×9 k-mesh, 16×16×16 k-mesh for the density of states): 28 to 33 s each on 16 vCPUs (AMD EPYC).", "Of these, the runs added for the analysis of the shells (methods run: r²SCAN) used 8.8 vCPU-minutes.", "Of these, the runs added for the analysis of the Fermi level (methods run: r²SCAN) used 7.5 vCPU-minutes.", "A calculation may also rest on runs that weren't added for it."]}}